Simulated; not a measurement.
{"material": "amorphous Zn₄₇Si₂₁Sn₁₇W₁₅ oxide", "family": "amorphous oxide semiconductors", "design": {"base": "Zn", "second": "W", "second_percent": 15, "third": "Si", "third_percent": 21, "fourth": "Sn", "fourth_percent": 17}, "nominal_atomic_percent": {"O": 62.69, "Si": 7.84, "Sn": 6.34, "W": 5.6, "Zn": 17.54}, "method": "One cell of this glass, which learned potentials quenched from the melt and DFT then relaxed. One cell's values scatter about the glass's. Springs kept the hot anions from pairing. So fast a quench leaves more disorder than a real glass has, and the composition may really crystallise or unmix. VASP then calculated the cells in r²SCAN+rVV10 at one k-point, without spin. A cell counts as relaxed if no force is over 0.15 eV/Å. A learned potential proposes how the ions follow a strain or a field, and directions in which it slides are pinned. That can leave one cell's modulus a fifth too high. The moduli are Voigt's averages, an upper bound. Neighbours are counted within 1.32 times the cation's usual distance to its three nearest anions, and their means are over the cations. The mean bond length averages each kind of bond's median. The formation energy is from the elements' crystals and molecules, whose runs had their own cutoff and k-meshes, with no correction. The electrons' responses are plain r²SCAN's. The spectrum is of independent electrons on a finer mesh, with the empty bands raised by HSE06's shift. Tauc's line is fitted where α is 30,000 to 200,000 per cm, and no gap is given where it ends well below the cells' lowest transitions. The index is at 633 nm, from ε∞ in a finite field, with that spectrum's dispersion.", "check_against_measurements": {"summary": "Against measurements on dense films and bulk glasses of oxides and oxynitrides, this method's mean error, and its root-mean-square error in a change, were: density 1% low and 5% (45 cases); Young's modulus 18% low and 21% (29 cases); index 1% high and 3% (34 cases); dielectric constant κ 3% low and 37% (76 cases); Tauc gap 13% low and 23% (31 cases, and 1 with no value). Over amorphous materials of all sorts, they were 1% high and 2% for 50 bond lengths, and 1% high and 13% for 53 coordination numbers. No formation energy or thermal conductivity was compared.", "properties": {"density": {"bar": "met", "least_change_taken_as_resolved": "12%"}, "Young's modulus": {"bar": "missed, with an error in a change of 21% (23% among films), against a bar of 11% and 64% for predicting no change", "least_change_taken_as_resolved": "26%"}, "refractive index": {"bar": "missed, with an error in a change of 4.1% among films, against a bar of 3.5% and 19% for predicting no change", "least_change_taken_as_resolved": "7%"}, "dielectric constant κ": {"bar": "missed, with an error in a change of 37% (45% among films), against a bar of 15% and 90% for predicting no change", "least_change_taken_as_resolved": "57%"}, "mean bond length": {"bar": "missed, with an error in a change of 2.7% among films, against a bar of 2% and 22% for predicting no change", "least_change_taken_as_resolved": "4%"}, "mean coordination number": {"bar": "missed, with an error in a change of 13% (15% among films), against a bar of 10% and 69% for predicting no change", "least_change_taken_as_resolved": "17%"}}}, "atoms_in_the_cell": {"O": 63, "Si": 8, "Sn": 6, "W": 6, "Zn": 17}, "density_g_per_cm3": 5.287, "youngs_modulus_gpa": 70.555, "mean_coordination": 4.595, "mean_bond_length_angstrom": 1.905, "formation_energy_ev_per_atom": -2.101, "bulk_modulus_gpa": 54.262, "shear_modulus_gpa": 27.49, "failures": [], "structure_from_the_learned_potential": {"cubic_cell_side_angstrom": 10.936, "positions_angstrom": {"O": [[9.326, 0.252, 6.622], [8.399, 7.554, 10.488], [7.397, 9.078, 4.33], [8.768, 1.83, 4.577], [0.574, 6.561, 5.266], [9.409, 8.564, 6.071], [5.616, 1.097, 7.876], [8.386, 1.42, 1.745], [10.324, 4.428, 3.552], [9.402, 3.299, 7.794], [8.118, 5.11, 5.941], [6.123, 5.961, 3.786], [4.356, 8.921, 7.379], [10.283, 10.624, 4.264], [0.862, 1.911, 8.936], [3.163, 6.529, 4.111], [9.344, 6.901, 3.634], [0.767, 7.869, 7.963], [0.258, 1.856, 5.566], [2.916, 8.188, 10.308], [6.295, 5.989, 0.347], [4.9, 5.307, 6.104], [5.868, 1.166, 0.695], [0.19, 8.423, 10.554], [8.326, 5.107, 9.652], [10.876, 0.58, 0.347], [2.783, 5.834, 1.063], [3.574, 1.384, 2.264], [7.264, 6.563, 8.043], [4.723, 4.177, 1.792], [6.014, 8.507, 9.736], [10.691, 6.099, 1.335], [3.86, 3.062, 7.24], [8.585, 4.869, 1.824], [6.01, 0.244, 3.38], [2.665, 6.269, 7.355], [6.711, 3.881, 7.839], [9.703, 9.417, 2.071], [2.54, 3.899, 4.217], [7.582, 10.538, 10.825], [7.11, 3.43, 3.427], [7.425, 9.637, 7.521], [0.967, 5.757, 9.658], [10.493, 3.405, 0.021], [1.639, 10.062, 9.014], [3.921, 0.721, 5.862], [2.448, 10.683, 0.464], [1.755, 10.592, 2.917], [5.853, 2.541, 5.621], [7.831, 2.224, 10.186], [6.579, 8.738, 1.783], [9.881, 9.608, 8.558], [9.977, 5.897, 7.503], [4.761, 3.401, 10.054], [4.334, 10.434, 9.782], [1.168, 4.318, 7.092], [4.871, 6.107, 9.202], [2.277, 2.681, 0.342], [4.247, 9.73, 2.03], [1.262, 7.847, 2.555], [10.896, 2.043, 2.641], [4.738, 8.731, 4.545], [2.01, 8.961, 5.227]], "Si": [[8.995, 9.673, 7.167], [0.362, 9.016, 9.035], [7.512, 1.162, 0.384], [2.843, 9.825, 10.094], [3.05, 10.819, 1.999], [9.791, 5.712, 2.671], [4.73, 1.829, 6.638], [9.918, 0.892, 5.275]], "Sn": [[9.045, 2.966, 2.836], [10.847, 0.042, 2.332], [1.396, 7.116, 0.542], [6.42, 4.458, 5.07], [4.339, 2.473, 0.831], [5.704, 10.021, 8.304]], "W": [[5.982, 9.415, 3.345], [0.696, 2.11, 10.667], [0.916, 5.98, 7.891], [1.697, 7.522, 4.276], [6.897, 6.9, 9.787], [8.343, 4.692, 7.849]], "Zn": [[4.364, 5.315, 0.001], [1.012, 2.9, 4.035], [3.166, 4.897, 2.751], [2.955, 4.362, 6.005], [9.43, 6.664, 5.654], [6.848, 1.603, 4.264], [8.742, 9.147, 0.511], [6.533, 5.115, 2.093], [4.918, 6.904, 5.02], [9.619, 5.11, 0.033], [3.592, 9.848, 5.833], [6.269, 2.468, 9.208], [3.729, 7.475, 8.495], [4.787, 4.595, 8.056], [9.271, 8.889, 3.953], [0.248, 2.638, 7.298], [5.631, 9.967, 0.467]]}}, "structure_relaxed_by_dft": {"cubic_cell_side_angstrom": 10.932, "positions_angstrom": {"O": [[9.311, 0.27, 6.603], [8.397, 7.577, 10.473], [7.382, 8.923, 4.318], [8.776, 1.842, 4.534], [0.579, 6.532, 5.346], [9.432, 8.571, 6.066], [5.63, 1.101, 7.849], [8.355, 1.403, 1.727], [10.345, 4.398, 3.523], [9.385, 3.28, 7.798], [8.119, 5.083, 5.921], [6.122, 5.985, 3.772], [4.39, 8.917, 7.351], [10.292, 10.629, 4.263], [0.862, 1.985, 8.992], [3.153, 6.524, 4.148], [9.397, 6.889, 3.65], [0.786, 7.875, 7.974], [0.255, 1.883, 5.564], [2.936, 8.211, 10.31], [6.307, 5.972, 0.333], [4.899, 5.297, 6.078], [5.828, 1.179, 0.717], [0.217, 8.433, 10.56], [8.308, 5.117, 9.646], [10.885, 0.537, 0.339], [2.802, 5.853, 1.053], [3.6, 1.354, 2.329], [7.263, 6.55, 8.016], [4.731, 4.177, 1.823], [6.01, 8.508, 9.728], [10.71, 6.092, 1.322], [3.866, 3.055, 7.217], [8.595, 4.886, 1.824], [6.09, 0.176, 3.396], [2.683, 6.263, 7.373], [6.688, 3.879, 7.838], [9.693, 9.383, 2.081], [2.521, 3.905, 4.188], [7.535, 10.566, 10.762], [7.117, 3.435, 3.389], [7.433, 9.623, 7.499], [0.929, 5.753, 9.653], [10.408, 3.383, 0.116], [1.642, 10.087, 9.017], [3.958, 0.716, 5.815], [2.492, 10.71, 0.471], [1.768, 10.511, 2.91], [5.863, 2.55, 5.588], [7.767, 2.283, 10.197], [6.638, 8.732, 1.725], [9.896, 9.629, 8.544], [9.958, 5.883, 7.522], [4.68, 3.391, 10.074], [4.341, 10.454, 9.751], [1.184, 4.319, 7.095], [4.888, 6.114, 9.192], [2.232, 2.69, 0.468], [4.276, 9.694, 2.026], [1.247, 7.81, 2.591], [10.903, 2.011, 2.592], [4.718, 8.729, 4.519], [1.999, 8.954, 5.268]], "Si": [[9.007, 9.687, 7.161], [0.37, 9.03, 9.044], [7.463, 1.182, 0.368], [2.853, 9.847, 10.087], [3.075, 10.793, 2.019], [9.815, 5.705, 2.663], [4.748, 1.83, 6.608], [9.916, 0.914, 5.261]], "Sn": [[9.052, 2.954, 2.773], [10.86, 10.93, 2.325], [1.402, 7.121, 0.544], [6.421, 4.463, 5.034], [4.3, 2.478, 0.88], [5.723, 10.024, 8.295]], "W": [[5.997, 9.35, 3.321], [0.663, 2.123, 10.734], [0.912, 5.989, 7.875], [1.678, 7.507, 4.322], [6.9, 6.89, 9.772], [8.326, 4.682, 7.84]], "Zn": [[4.372, 5.302, 10.921], [0.974, 2.932, 4.006], [3.168, 4.928, 2.749], [2.953, 4.342, 5.976], [9.417, 6.659, 5.672], [6.847, 1.616, 4.22], [8.555, 9.137, 0.627], [6.549, 5.127, 2.079], [4.922, 6.92, 5.04], [9.636, 5.143, 10.929], [3.592, 9.848, 5.822], [6.198, 2.491, 9.205], [3.74, 7.492, 8.488], [4.765, 4.626, 8.018], [9.282, 8.88, 3.97], [0.249, 2.645, 7.311], [5.606, 9.953, 0.438]]}}, "run_times": ["melt and quench on the learned potential PET-MAD-S 1.6 (with VASP's single points, to correct its pressure), 6 runs (99 to 102 atoms): 2,474 to 6,279 s each on 16 vCPUs (AMD EPYC).", "r²SCAN+rVV10 relaxation in VASP, 6 runs (99 to 102 atoms): 1,682 to 8,445 s each on 16 vCPUs (AMD EPYC, Intel Xeon).", "r²SCAN response to a field in VASP, 4 runs (99 to 102 atoms): 2,449 to 4,119 s each on 16 vCPUs (AMD EPYC, Intel Xeon).", "r²SCAN+rVV10 force constants in VASP, 4 runs (99 to 102 atoms): 1,853 to 2,140 s each on 16 vCPUs (AMD EPYC, Intel Xeon).", "r²SCAN+rVV10 elastic constants in VASP, 6 runs (99 to 102 atoms): 2,310 to 4,096 s each on 16 vCPUs (AMD EPYC, Intel Xeon).", "HSE06 levels in VASP, 4 runs (99 to 102 atoms): 252 to 373 s each on 16 vCPUs (AMD EPYC, Intel Xeon).", "r²SCAN optical spectrum in VASP, 4 runs (99 to 102 atoms): 1,080 to 2,328 s each on 16 vCPUs (AMD EPYC, Intel Xeon)."]}